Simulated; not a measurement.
{"title": "Diffusion of In through Re, by vacancies", "series": ["Guests in Re, on the host's site", "In in elemental metals, on the host's site"], "method": "Plane-wave PAW DFT in our DFT code, in a neutral periodic cell of the ideal crystal, of fixed size, at 0 K, with no zero-point energy or spin–orbit coupling. The learned potential PET-OMat-S 1.0 proposed starting structures, and gives none of the values. r²SCAN relaxed them with quicker settings: a 2×2×2 k-mesh, a smearing of 0.2 eV, coarser grids, larger cores for a host's late metals, and plane waves that fade out around 390 eV. r²SCAN's energies are single points at those structures, on a 6×6×5 mesh (interpolated from a coarser one) with that cutoff at 450 eV and a search for lower electronic and magnetic states, and are extrapolated from a smearing of 0.1 eV to none. PBEsol, RPBE and optB86b-vdW gave single points on the coarse mesh, with spin only where r²SCAN has moments and with those structures stretched to each one's own lattice, and take r²SCAN's correction for the mesh.", "search": "The potential found 7 forms and tried 27 paths between them. r²SCAN then made 8 relaxations, screened the saddles that could matter by single points, and made 9 climbing-image elastic bands, from bent starts. No saddle's vibrations were calculated. The search allows one vacancy, within 5.0 Å of the guest, and at most one host atom on a wrong site, so it leaves out clusters of vacancies. This is diffusion through the perfect lattice, while in a real film grain boundaries are often much faster.", "definitions": "The migration barrier is the highest saddle of the lowest path found on which the guest can travel without end, over the defect's lowest form. The pair has to travel as a whole, so the vacancy must also get round the guest, or leave it and come back. A binding energy is positive where the two attract. The activation energies are the highest saddle over the lone guest on its site, with and without the cost of making the vacancy, and hold at low temperature while few guests are paired. But where a vacancy costs less than the binding energy, most guests on these sites are paired in equilibrium, so the one with equilibrium vacancies counts from the pair, and equals the migration barrier. Clusters aren't allowed for. A guest that prefers another sort of site has to pay that difference too. A removed host atom joins the host. A relaxation volume is by how much the defect would swell the crystal at a fixed shape (which the bulk modulus also assumes), and directions are on the conventional cell's three axes.", "known_errors": "Against measurements, the main method's activation energies were 7% off on average (0.23 eV, and at worst 32% too low, for Pt in Pt) for self-diffusion in 9 metals, and 6% off on average (0.22 eV, and at worst 17% too high, for Al in Zr) for 14 solutes in Ni, W, Ti and Zr. Differences between guests in one host were off by 0.28 eV, which is 74% of their mean size, and 10 of the 11 over 0.3 eV had the right sign. That misses our mark for the differences. The barrier wasn't checked apart from the other terms. In tests, a final mesh 1.6 times as dense moved 9 barriers by 0.01 eV on average (0.4% of their size, and 0.03 eV at most), and 21 vacancies' formation energies by 0.03 eV on average (1.4% of their size, and 0.13 eV at most). Cells of twice the size moved 14 barriers by 0.09 eV on average (3.0% of their size, and 0.39 eV at most), and 12 vacancies' formation energies by 0.07 eV on average (2.3% of their size, and 0.29 eV at most). VASP in our DFT code's place moved 7 barriers by 0.01 eV on average (0.3% of their size, and 0.02 eV at most), and 4 vacancies' formation energies by 0.01 eV on average (0.3% of their size, and 0.02 eV at most). The search can miss a lower path or form. Of 53 routes that a test searched again, twice as hard and with other potentials, 4 ended with a saddle or a resting form over 0.1 eV lower, and 2 with one that much higher, by up to 23% of the barrier. Binding energies are less sure in proportion. The denser mesh moved 7 of them by 0.03 eV on average (9% of their size, and 0.06 eV at most), and the larger cells moved 10 by 0.04 eV (10%, and 0.14 eV at most).", "host": {"name": "Re", "structure": "hexagonal close-packed", "space_group": "P6_3/mmc (194)", "r²SCAN lattice constants, Å": [2.759, 2.759, 4.46], "r²SCAN bulk modulus, GPa": 387, "supercell": "96 sites, at least 11.04 Å from their images"}, "values": {"migration barrier, eV": {"r²SCAN": 1.91, "PBEsol": 1.95, "RPBE": 1.8, "optB86b-vdW": 1.87}, "vacancy's formation energy, eV": {"r²SCAN": 3.25, "PBEsol": 3.49, "RPBE": 3.13, "optB86b-vdW": 3.33}, "activation energy with equilibrium vacancies, eV": {"r²SCAN": 4.72, "PBEsol": 4.95, "RPBE": 4.46, "optB86b-vdW": 4.73}, "binding energy of the lowest pair, eV": {"r²SCAN": 0.44, "PBEsol": 0.49, "RPBE": 0.47, "optB86b-vdW": 0.47}, "activation energy at a fixed concentration of vacancies, eV": {"r²SCAN": 1.47, "PBEsol": 1.46, "RPBE": 1.33, "optB86b-vdW": 1.4}, "r²SCAN binding energy of a pair 4.77 Å apart, partly with the quicker settings, eV": 0.09, "the path's highest hop that moves the guest": {"in which": "the guest moves 2.47 Å", "its top over the lowest pair, eV": {"r²SCAN": 1.08, "PBEsol": 1.1, "RPBE": 0.96, "optB86b-vdW": 1.02}}, "directions": "That barrier is for travel within the (0 0 1) plane or any equivalent. A vacancy that goes further than 5.0 Å from the guest wasn't tried, and might open more directions at that barrier.", "migration barrier in all three dimensions (an upper bound), eV": {"r²SCAN": 1.96, "PBEsol": 2.05, "RPBE": 1.88, "optB86b-vdW": 1.97}, "agreement": "r²SCAN, PBEsol, RPBE and optB86b-vdW put the migration barrier from 1.80 to 1.95 eV, a spread of 8% of r²SCAN's value."}, "rates": {"about": "Each is log₁₀ of a rate in s⁻¹, as ν exp(−E/kT) with that functional's energy. ν is 2.8 THz, the frequency in a sine-shaped well of the limiting hop's r²SCAN height, length and mass. That leaves out the entropy and the number of equivalent hops, which can add two or more decades, and an error of 0.1 eV is 0.75 decades at 400 °C.", "one pair's passages over the highest saddle": {"100 °C": {"r²SCAN": -13.3, "PBEsol": -13.9, "RPBE": -11.9, "optB86b-vdW": -12.8}, "400 °C": {"r²SCAN": -1.8, "PBEsol": -2.1, "RPBE": -1.1, "optB86b-vdW": -1.6}, "800 °C": {"r²SCAN": 3.5, "PBEsol": 3.3, "RPBE": 4.0, "optB86b-vdW": 3.7}}, "one guest atom's, with equilibrium vacancies": {"100 °C": {"r²SCAN": -51.3, "PBEsol": -54.4, "RPBE": -47.8, "optB86b-vdW": -51.5}, "400 °C": {"r²SCAN": -22.9, "PBEsol": -24.6, "RPBE": -21.0, "optB86b-vdW": -23.0}, "800 °C": {"r²SCAN": -9.7, "PBEsol": -10.8, "RPBE": -8.5, "optB86b-vdW": -9.8}}}, "the lowest form, in r²SCAN": {"form": "The guest is on a site of Re, 0.13 Å from its centre. Empty site: Re (2.6 Å from the guest).", "guest's nearest atoms' distances, Å": {"Re": [2.77, 2.77, 2.77, 2.77, 2.78, 2.78, 2.85, 2.85, 2.87, 2.88, 2.88]}, "guest's Bader charge, e": 0.31, "guest's Bader volume, Å³": 15.1, "guest's moment, μB": 0.0, "relaxation volume, Å³": -0.3, "atoms around the guest (x y z from it, Å)": "Re 2.76 0.01 -0.09; Re 1.38 -2.40 -0.10; Re -1.49 -0.75 2.21; Re -0.09 1.66 2.22; Re 1.31 2.46 -0.08; Re -1.47 -2.36 -0.08; Re -1.44 2.46 -0.11; Re -2.85 0.01 -0.11; Re 1.32 -0.76 -2.44; Re -0.07 1.64 -2.37; Re -1.45 -0.76 -2.37"}, "the highest saddle, in r²SCAN": {"on a hop in which": "an atom of Re moves 2.62 Å", "that atom's nearest atoms' distances, Å": {"Re": [2.52, 2.52, 2.54, 2.54, 3.02, 3.02, 3.04, 3.04]}, "guest's nearest atoms' distances, Å": {"Re": [2.77, 2.77, 2.79, 2.79, 2.8, 2.8, 2.84, 2.84, 2.86, 2.86, 2.86, 3.42]}, "guest's Bader charge, e": 0.36, "guest's Bader volume, Å³": 14.5, "guest's moment, μB": 0.0, "relaxation volume, Å³": 1.2, "atoms around the guest (x y z from it, Å)": "Re 2.77 -0.02 -0.01; Re 1.40 -2.39 -0.01; Re 1.34 2.45 -0.01; Re -1.45 -2.39 -0.01; Re -1.54 -0.79 2.20; Re -0.08 1.73 2.20; Re -2.84 0.01 -0.05; Re -1.43 2.45 -0.05; Re 1.37 -0.79 -2.38; Re -0.02 1.64 -2.34; Re -1.43 -0.80 -2.34; Re 0.70 -0.41 3.32"}, "path": {"about": "Energies here are r²SCAN's with the quicker settings, over form A, which is the lowest with the final ones. These hops can be repeated without end, and each round advances the guest by 1.38 Å along [0 1 0] on average.", "forms": {"A": {"energy, eV": 0.0, "form": "The guest is on a site of Re, 0.13 Å from its centre. Empty site: Re (2.6 Å from the guest)."}, "B": {"energy, eV": 0.21, "form": "The guest is on a site of Re, 0.03 Å from its centre. Empty site: Re (4.5 Å from the guest)."}}, "hops": [{"from": "A", "to": "B", "in which": "an atom of Re moves 2.62 Å", "top, eV": 2.01}, {"from": "B", "to": "A", "in which": "an atom of Re moves 2.62 Å", "top, eV": 2.01}, {"from": "A", "to": "A", "in which": "the guest moves 2.47 Å", "top, eV": 1.09}]}, "run_times": ["r²SCAN relaxation of the perfect supercell, in our DFT code (96 atoms): 49 s on 16 vCPUs (AMD EPYC).", "r²SCAN single points at the full cutoff, on the fine mesh with a search for lower electronic states, and on the coarse mesh, in our DFT code, 2 runs (95 to 96 atoms): 520 to 532 s each on 16 vCPUs (AMD EPYC).", "single points in PBEsol, RPBE, optB86b-vdW, in our DFT code, 2 runs (95 to 96 atoms): 114 to 126 s each on 8 vCPUs (AMD EPYC).", "relaxations of a reference crystal or molecule in each functional, in our DFT code, 4 runs (2 atoms): 7 to 18 s each on 8 vCPUs (AMD EPYC).", "a search for forms and paths with the learned potential PET-OMat-S 1.0, which only proposes structures (95 atoms): 125 s on 8 vCPUs (AMD EPYC).", "a stretch of the search for the lowest path, which is many r²SCAN relaxations and elastic bands, in our DFT code (95 atoms): 154 s on one H100.", "r²SCAN single points at the full cutoff, on the fine mesh with a search for lower electronic states, and on the coarse mesh, in our DFT code, 6 runs (95 to 96 atoms): 31 to 49 s each on one H100.", "single points in PBEsol, RPBE, optB86b-vdW, in our DFT code, 2 runs (95 to 96 atoms): 10 to 30 s each on one H100.", "a search for single sites' forms with the learned potential PET-OMat-S 1.0, which only proposes structures, 2 runs (95 to 96 atoms): 45 to 129 s each on 4 vCPUs (AMD EPYC).", "r²SCAN relaxations of one site, in our DFT code, 2 runs (95 to 96 atoms): 41 to 154 s each on 8 vCPUs (AMD EPYC, Intel Xeon Platinum 8488C)."]}